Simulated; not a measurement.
{"formula": "Sb2AsSe", "space_group": "Cm", "property": "Bader charges", "method": {"name": "r²SCAN+rVV10, with Bader's analysis of the density", "program": "our DFT code", "known_error": "In our tests on over 100 crystals, our DFT code's and VASP's mean charges of an element differed by 0.01 e in the median, and by about 0.3 e at most, in perchlorates, where our DFT code's match a calculation with all the electrons."}, "notes": ["A Bader charge is not an oxidation state: in a salt it's usually smaller, and in an alloy it also counts how the atoms share the space.", "Our own script averages the atoms' charges, and gives any maximum of the density on a bond between two like atoms of a non-metal or metalloid to those atoms.", "Electrons between the atoms, as in an electride, count as an atom's unless the density has a maximum there.", "The values leave out spin–orbit coupling."], "structure": {"cell": {"a": 11.956, "b": 3.894, "c": 4.493, "beta": 94.84}, "sites": [["Sb", "2a", 0, 0, 0], ["Sb", "2a", 0.2555, 0, 0.3739], ["As", "2a", 0.4813, 0, 0.4033], ["Se", "2a", 0.7648, 0, 0.8702]], "relaxed_in": "r²SCAN+rVV10", "starting_structure": "a calculated one from the Alexandria database"}, "values": {"mean_charges_e": {"Sb": 0.54, "As": -0.45, "Se": -0.64}, "mean_basin_volumes_Å3": {"Sb": 25.9, "As": 25.6, "Se": 26.9}}, "ground_state": {"method": "r²SCAN+rVV10", "program": "our DFT code", "energy_above_hull_meV_per_atom": 118, "magnetic_order": "none"}, "run_times": {"this_property": ["Our DFT code, r²SCAN+rVV10 single point with Bader charges (4 atoms, 2,112 k-points): 27 s on 16 vCPUs (AMD EPYC)."]}}